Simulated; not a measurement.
{"formula": "FeVSbO6", "space_group": "P4_2nm", "property": "band gap", "method": {"name": "HSE06, without phonons or spin–orbit coupling, but for the values that name the coupling", "program": "dft", "known_error": "In our tests on 44 magnetic insulators of 3d metals, HSE06 missed the measured gap, mostly an edge of absorption, by 0.7 eV on average, and was usually too wide."}, "notes": ["Whether the gap is direct is judged in the zone of the magnetic cell, which is twice as large as the crystal's primitive cell and folds its bands.", "Excitations within a partly filled d shell can absorb light far below this gap.", "That is with the moments along c, and is only an estimate, since a magnet's band edges may be other states in the two methods.", "The remaining notes are on the crystal's structure and ground state.", "r²SCAN+U can choose the wrong magnetic order, or give one to a crystal that really has none."], "values": {"band_gap_eV": 3.1, "gap_type": "direct", "least_direct_gap_eV": 3.1, "band_gap_with_spin_orbit_eV": 3.09, "sizes_of_the_largest_moments_within_atomic_spheres_μB": {"Fe": 4.05, "V": 0.81}}, "structure": {"cell": {"a": 4.574, "c": 9.153}, "sites": [["Fe", "2a", 0, 0, 0], ["V", "2a", 0, 0, 0.3317], ["Sb", "2a", 0, 0, 0.6643], ["O", "4c", 0.1916, 0.1916, 0.4941], ["O", "4c", 0.1951, 0.1951, 0.1679], ["O", "4c", 0.2044, 0.2044, 0.8276]], "relaxed_in": "r²SCAN+U (U = 2.5 eV on Fe and 1 eV on V)", "starting_structure": "a calculated one from the Materials Project"}, "ground_state": {"method": "r²SCAN+U", "program": "dft", "energy_above_hull_meV_per_atom": 0, "band_gap_eV": 1.66, "band_gap_with_spin_orbit_eV": 1.66, "magnetic_order": "antiferromagnetic"}, "notes_on_the_results": {"notes": ["The gap with spin–orbit coupling is HSE06's, less the 0.01 eV that the coupling takes from the gap in r²SCAN+U on this structure."]}, "run_times": {"this_property": ["HSE06 single point with band energies (36 atoms, 32 k-points, bands at 3 k-points, spin-polarised): 2.3 min on 32 vCPUs (AMD EPYC)."]}}